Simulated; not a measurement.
{"formula": "TmAl3C3", "space_group": "P6_3/mmc", "property": "effective masses", "method": {"name": "r²SCAN without spin–orbit coupling or phonons, as the bare bands' conductivity masses, averaged over each edge's carriers at 300 K", "program": "Our DFT code and BoltzTraP2 26.3.1"}, "notes": ["A carrier's mass is the harmonic mean over directions.", "The distance to the next band is the least at one k-point, among the states within 0.1 eV of the edge.", "Real 4f levels, which are left out, can lie within the gap, and then take the place of a band edge.", "The remaining notes are on the crystal's structure and ground state.", "Tm is calculated as trivalent, with its 4f electrons held in the core, so their moment and levels are left out. Its PAW file is pslibrary's, regenerated with an added f projector that was set by agreement with VASP."], "caution": "Some of these results are doubtful; see the notes after them.", "values": {"electron_mass_mₑ": 0.32, "electron_masses_by_direction_mₑ": {"in the ab plane": 0.26, "along c": 0.6}, "electron_density_of_states_mass_mₑ": 0.86, "effective_density_of_conduction_states_at_300_K_per_cm3": 2e+19, "conduction_bottom_at": "M", "distance_to_the_next_conduction_band_eV": 0.17, "hole_mass_mₑ": 0.37, "hole_masses_by_direction_mₑ": {"in the ab plane": 1.1, "along c": 0.16}, "hole_density_of_states_mass_mₑ": 0.55, "effective_density_of_valence_states_at_300_K_per_cm3": 1e+19, "valence_top_at": "Γ", "distance_to_the_next_valence_band_eV": 0.2}, "structure": {"cell": {"a": 3.398, "c": 17.126}, "sites": [["Tm", "2a", 0, 0, 0], ["Al", "2c", "1/3", "2/3", 0.25], ["Al", "4f", "1/3", "2/3", 0.6329], ["C", "2d", "1/3", "2/3", 0.75], ["C", "4f", "1/3", "2/3", 0.0913]], "relaxed_in": "r²SCAN", "starting_structure": "a calculated one from the Materials Project"}, "ground_state": {"method": "r²SCAN", "program": "our DFT code", "energy_above_hull_meV_per_atom": 0, "magnetic_order_without_4f_moments": "none"}, "notes_on_the_results": {"notes": ["The gap of these bands, 0.32 eV, is well under HSE06's, 0.69, so a light band's mass is probably too light.", "The remaining notes are on the crystal's structure and ground state.", "In r²SCAN, a gap as narrow as this crystal's is often half the real one, or less."], "on_the_method": {"known_error": "These bands' gap is far from HSE06's, which our tests don't cover, and a light band's mass can then be off by a factor of two or more."}}, "run_times": {"this_property": ["Our DFT code, r²SCAN single point with band energies (14 atoms, 162 k-points, bands at 38 k-points): 10 s on 4 vCPUs (Intel Xeon).", "Our DFT code, r²SCAN single point with band energies, 5 runs (14 atoms, 162 k-points): from 5 s (bands at 106 k-points) to 11 s (bands at 179 k-points) on 16 vCPUs (AMD EPYC), summing to 40 s.", "BoltzTraP2, band interpolation and Boltzmann transport (14 atoms, 7 bands, 379 irreducible k-points): 51 s on 4 vCPUs (AMD EPYC).", "Together these used 15 vCPU-minutes."]}}